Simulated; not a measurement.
{"formula": "Zr2Ni9Cu", "space_group": "P4/mmm", "property": "magnetocrystalline anisotropy and orbital moments", "method": {"name": "r²SCAN with spin–orbit coupling, in the projected form, by second variation, summed by tetrahedra, without the spins' canting", "program": "dft", "known_error": "On 20 ferromagnetic metals in our tests, given their measured structures and orders, it had the measured easy direction for 16 and the anisotropy constant within a factor of two for 10, but another order can reverse its sign. r²SCAN has no unique form for spins that can tilt. On 60 random magnets with small cells, in the DFT code but with smearing, older PAW data and coarser k-meshes, the spin–orbit part in its multicollinear form, which we trust less, differed from the projected form's by a median of 21%, and had the other sign for 6."}, "notes": ["The anisotropy is for 0 K, and includes the dipolar energy. We haven't tested the orbital moments against measurements.", "An element's sites are numbered as they come in the structure.", "The remaining notes are on the crystal's structure and ground state.", "r²SCAN can give a metal moments that are too large, or that the real one lacks, and can choose the wrong order."], "structure": {"cell": {"a": 3.681, "c": 10.744}, "sites": [["Zr", "2g", 0, 0, 0.3235], ["Ni", "1c", 0.5, 0.5, 0], ["Ni", "2e", 0, 0.5, 0.5], ["Ni", "2h", 0.5, 0.5, 0.3283], ["Ni", "4i", 0, 0.5, 0.1522], ["Cu", "1a", 0, 0, 0]], "relaxed_in": "r²SCAN", "starting_structure": "a calculated one from the Alexandria database"}, "values": {"anisotropy_constant_MJ_per_m3": 0.16, "anisotropy_energy_meV_per_magnetic_atom": 0.15, "easy_axis": "c", "direction_is_clear_of_the_k_point_error": true, "spin_magnetisation_T": 0.15, "orbital_moments_μB": {"spins along c": {"Zr": -0.002, "Ni1": 0.067, "Ni4": 0.024, "Cu": 0.004}, "spins along a": {"Zr": -0.002, "Ni1": 0.067, "Ni4": 0.02, "Cu": 0.004}}}, "ground_state": {"method": "r²SCAN", "program": "dft", "energy_above_hull_meV_per_atom": 83, "magnetic_order": "ferromagnetic"}, "notes_on_the_results": {"notes": ["Spin–orbit coupling is added to the collinear state by second variation. In r²SCAN the spin moments within atomic spheres are Zr −0.03, Ni1 0.75, Ni4 0.33, Cu 0.05 μB. The magnetic atoms are taken to be those of Ni1.", "The easy axis is c. Spins at right angles to it, along a, cost 0.149 meV per magnetic atom more, so K = 0.164 MJ/m³, to within about 0.028 from the k-points and how they are summed.", "In meV per magnetic atom, the energy along a less that along c is made of +0.107 from spin–orbit coupling in second variation with smearing, +0.050 from removing the smearing and −0.008 from the dipolar fields between the atoms (without a sample's shape). Half the change in each element's spin–orbit energy is Zr +0.000, Ni +0.113, Cu −0.012. That splits what two elements cause together equally between them, and would add up to the first part if second order were exact.", "Orbital moments are means over a site's atoms, projected on orthogonalised (Löwdin) atomic orbitals, in second variation, and positive where parallel to the atom's spin.", "The anisotropy field 2|K|/M would be 2.83 T and the hardness 3.12, but no field, magnetic hardness or energy product is given as a value where μ₀M is under 0.2 T.", "The dipolar part is summed over the spin density of the run without spin–orbit coupling. It leaves out each atom's field on itself, taking an atom to be all the points that lie nearest to it.", "In its projected form, r²SCAN sees the spin density only along the direction that is being tested, so a tilt of the spins away from that direction has no exchange field. Symmetry lets the spins cant when they lie along some of these directions. The projected form leaves out the energy of that canting, which can exceed the whole anisotropy, and reverse its sign.", "The finest k-mesh has 2,304 points. The directions' energies are summed on it by tetrahedra, which have no smearing but converge more slowly with the k-mesh. The density, the spin and orbital moments and the elements' shares have a Gaussian smearing of 0.1 eV. The PAW data and the cutoff, of 528 eV, are the defaults of the DFT code."]}, "run_times": {"this_property": ["r²SCAN single point (12 atoms, 288 k-points, spin-polarised): 66 s on 4 vCPUs (Intel Xeon).", "NumPy and SciPy, dipolar sum over the spin density: 11 s on 4 vCPUs (Intel Xeon).", "r²SCAN single point with force-theorem magnetic anisotropy, continued from the converged state (12 atoms, 288 k-points, 2,304-point k-mesh for the non-self-consistent bands, spin-polarised): 9.2 min on 4 vCPUs (Intel Xeon).", "Together these used 42 vCPU-minutes."]}}